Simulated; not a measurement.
{"formula": "C14H11ClN2OS", "space_group": "P-1", "property": "spin–orbit splittings at the band edges", "method": {"name": "r²SCAN with spin–orbit coupling", "program": "dft", "known_error": "In our tests on 11 semiconductors with no atom heavier than tellurium, r²SCAN's split-off energies were typically 5% under the measured ones (in Carrier and Wei, arXiv:cond-mat/0403409), while its gaps are usually too narrow, and its spin splittings have had only one test against measurement (Sakano et al., arXiv:1205.3005)."}, "notes": ["The bands, and so the gap, were made self-consistent with spin–orbit coupling, with no atom moved.", "The crystal has an inversion, which with time reversal keeps every level twofold, so no band's spins are split.", "Coordinates of k are in the reciprocal axes of the conventional cell.", "The remaining notes are on the crystal's structure and ground state.", "In a crystal of molecules, the gap in r²SCAN+rVV10 was typically 35 to 45% narrower than by G₀W₀ in our tests."], "structure": {"cell": {"a": 3.844, "b": 12.253, "c": 14.765, "alpha": 65.58, "beta": 90.42, "gamma": 82.92}, "sites": [["C", "2i", -0.0024, 0.1392, 0.266], ["C", "2i", 0.0093, 0.1189, 0.1796], ["C", "2i", 0.1079, 0.9471, 0.6469], ["C", "2i", 0.0943, 0.9878, 0.8183], ["C", "2i", 0.2021, 0.0531, 0.6458], ["C", "2i", 0.1998, 0.0738, 0.7314], ["C", "2i", 0.2392, 0.304, 0.0582], ["C", "2i", 0.2521, 0.6175, 0.3537], ["C", "2i", 0.345, 0.6845, 0.258], ["C", "2i", 0.3472, 0.4923, 0.3979], ["C", "2i", 0.3641, 0.297, 0.8949], ["C", "2i", 0.3663, 0.4983, 0.749], ["C", "2i", 0.4598, 0.565, 0.6531], ["C", "2i", 0.4667, 0.3733, 0.7942], ["H", "2i", 0.0746, 0.2212, 0.2654], ["H", "2i", 0.1157, 0.931, 0.5801], ["H", "2i", 0.0924, 1.0042, 0.8852], ["H", "2i", 0.1044, 0.6627, 0.3938], ["H", "2i", 0.1414, 0.1629, 0.0347], ["H", "2i", 0.2061, 0.5435, 0.7868], ["H", "2i", 0.2688, 0.7815, 0.2216], ["H", "2i", 0.2732, 0.4396, 0.4726], ["H", "2i", 0.279, 0.1558, 0.7307], ["H", "2i", 0.3768, 0.662, 0.6181], ["H", "2i", 0.4136, 0.4348, 0.9384], ["O", "2i", 0.3116, 0.1915, 0.9184], ["N", "2i", 0.1201, 0.1967, 0.0879], ["N", "2i", 0.3344, 0.3515, 0.9598], ["S", "2i", 0.287, 0.3836, 0.1244], ["Cl", "2i", 0.3219, 0.1629, 0.5353]], "relaxed_in": "r²SCAN+rVV10", "starting_structure": "a measured one from the Crystallography Open Database"}, "values": {"r²SCAN_gap_without_the_coupling_eV": 2.5, "r²SCAN_gap_with_the_coupling_eV": 2.49, "valence_top_at": "Γ", "conduction_bottom_at": "near k = (0.46, 0.58, 0.54)", "valence_spin_splitting_meV": 0, "valence_spin_splitting_coefficient_α_eV_Å": 0, "conduction_spin_splitting_meV": 0, "conduction_spin_splitting_coefficient_α_eV_Å": 0}, "ground_state": {"method": "r²SCAN+rVV10", "program": "dft", "energy_above_hull_meV_per_atom": 236, "magnetic_order": "none"}, "notes_on_the_results": {"notes": ["Without the coupling, the valence edge at Γ has three levels within 140 meV. With it, the second pair of levels there lies 80 meV lower than the first, and the third 145 meV lower. The closest fit to one threefold level has a split-off energy of 31 meV. That doesn't count as a value, since unrelated levels can fit so small an energy by chance.", "Without the coupling, the conduction edge isn't a threefold level that lies clear of the other bands, so it gets no split-off energy."]}, "run_times": {"this_property": ["r²SCAN single point, 2 runs (60 atoms): 8 s (20 k-points) and 11 s (72 k-points) on 16 vCPUs (AMD EPYC).", "r²SCAN single point with band energies, 3 runs (60 atoms, 20 k-points): from 21 s (bands at 15 k-points) to 34 s (bands at 66 k-points) on 16 vCPUs (Intel Xeon), summing to 88 s.", "r²SCAN+SOC single point with band energies (60 atoms, 20 k-points, with a search for the band edges over many further k-points): 50 s on 16 vCPUs (Intel Xeon).", "Together these used 42 vCPU-minutes."]}}